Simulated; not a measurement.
{"formula": "Sc3Zr5", "space_group": "Cmmm", "property": "electric field gradients and quadrupole couplings", "method": {"name": "r²SCAN", "program": "dft", "known_error": "In our tests on 74 crystals, 83 quadrupole couplings of various elements lay typically 10% from the measured ones, and within 25% four times in five, though small ones can be far off."}, "notes": ["The gradients are for atoms at rest. Vzz is the tensor's principal value of largest size. A coupling is the size of eQVzz/h, for the isotope's tabulated quadrupole moment Q (Stone, IAEA, INDC(NDS)-0833, 2021). A site's number counts its element's sites in the structure's order."], "caution": "Some of these results are doubtful; see the notes after them.", "structure": {"cell": {"a": 9.043, "b": 9.225, "c": 4.53}, "sites": [["Sc", "2a", 0, 0, 0], ["Sc", "4h", 0.2507, 0, 0.5], ["Zr", "2b", 0.5, 0, 0], ["Zr", "4e", 0.25, 0.25, 0], ["Zr", "4j", 0, 0.2584, 0.5]], "relaxed_in": "r²SCAN", "starting_structure": "a calculated one from the Alexandria database"}, "values": {"sites": {"Sc1": {"Vzz_1e21_V_per_m2": -0.69, "asymmetry": 0.67, "Vzz_axis": "along b", "isotope": "45Sc", "quadrupole_coupling_size_MHz": 3.67, "highest_NQR_line_MHz": 0.749}, "Sc2": {"Vzz_1e21_V_per_m2": -0.34, "asymmetry": 0.05, "Vzz_axis": "along b", "isotope": "45Sc", "quadrupole_coupling_size_MHz": 1.82, "highest_NQR_line_MHz": 0.389}, "Zr1": {"Vzz_1e21_V_per_m2": -0.66, "asymmetry": 0.0, "isotope": "91Zr", "quadrupole_coupling_size_MHz": 2.8, "highest_NQR_line_MHz": 0.839}, "Zr2": {"Vzz_1e21_V_per_m2": 2.98, "asymmetry": 0.72, "isotope": "91Zr", "quadrupole_coupling_size_MHz": 12.7, "highest_NQR_line_MHz": 3.51}, "Zr3": {"Vzz_1e21_V_per_m2": -0.38, "asymmetry": 0.63, "isotope": "91Zr", "quadrupole_coupling_size_MHz": 1.61, "highest_NQR_line_MHz": 0.452}}}, "ground_state": {"method": "r²SCAN", "program": "dft", "energy_above_hull_meV_per_atom": 75, "magnetic_order": "none"}, "notes_on_the_results": {"notes": ["At Zr1, Zr2 and Zr3, a coarser mesh of k-points may change the gradient by up to a quarter, or by 0.04 × 10²¹ V/m² where it is small.", "The remaining notes are on the crystal's structure and ground state.", "Another structure of this formula, one from Alexandria in space group Pmm2, lies 54 meV per atom below the crystal."]}, "run_times": {"this_property": ["r²SCAN single point with electric field gradients, 2 runs (8 atoms): 7 s (1,008 k-points) and 22 s (2,156 k-points) on 16 vCPUs (AMD EPYC)."]}}